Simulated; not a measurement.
{"material": "amorphous Hf₆₆Ta₂₁Si₁₃ oxide", "nominal_atomic_percent": {"Hf": 21.26, "O": 67.79, "Si": 4.19, "Ta": 6.76}, "how_its_cells_were_made": "The learned potential PET-MAD-S 1.6 cooled 6 melts of about 99 atoms (starting temperature 4100 to 4500 K) at 91 to 98 K/ps, with its pressure corrected to DFT's, to 45% of their starting temperature, and then to 300 K in a few ps. VASP, in r²SCAN+rVV10 without spin, then relaxed each glass's atoms and volume at 0 K. Springs kept the hot anions from pairing. So fast a quench leaves more disorder than a real glass has, and the composition may really crystallise or unmix.", "cell": "Number 3 of 6. One cell's values scatter about the glass's.", "atoms_in_the_cell": {"Hf": 21, "O": 67, "Si": 5, "Ta": 6}, "structure": {"method": "A learned potential's quench, last relaxed in r²SCAN+rVV10 by our DFT code.", "cubic_cell_side_angstrom": 10.959, "positions_angstrom": {"Hf": [[9.5, 7.87, 9.5], [8.27, 4.32, 9.55], [10.52, 1.5, 7.58], [1.96, 10.06, 6.9], [7.6, 0.67, 5.58], [4.61, 3.72, 9.32], [4.21, 10.56, 9.96], [5.23, 9.67, 7.11], [0.07, 10.65, 4.23], [4.63, 8.16, 1.37], [1.77, 7.52, 0.38], [7.17, 6.71, 7.39], [2.88, 9.03, 3.9], [1.41, 5.62, 3.05], [6.91, 3.43, 1.28], [3.5, 7.17, 8.55], [5.86, 0.05, 2.42], [9.28, 10.61, 1.62], [2.37, 2.13, 10.79], [1.16, 4.83, 8.46], [2.77, 1.87, 3.34]], "O": [[7.07, 9.56, 6.21], [6.48, 3.57, 10.2], [0.65, 10.75, 8.47], [2.58, 8.61, 1.9], [8.86, 7.8, 0.42], [10.16, 10.78, 10.79], [8.95, 2.83, 0.0], [8.63, 7.53, 6.01], [0.76, 3.18, 6.96], [6.35, 7.25, 1.19], [0.82, 2.42, 4.32], [2.46, 3.53, 9.18], [2.56, 5.71, 7.16], [9.28, 10.19, 5.18], [10.42, 9.5, 2.69], [0.51, 8.73, 10.26], [5.78, 10.34, 8.88], [3.0, 3.01, 5.28], [10.94, 5.99, 7.13], [10.36, 8.64, 7.8], [1.83, 6.36, 9.63], [9.19, 2.13, 5.5], [0.16, 2.03, 9.46], [7.45, 10.07, 1.66], [4.95, 10.05, 0.75], [10.49, 4.48, 9.83], [5.45, 4.47, 2.13], [3.67, 8.09, 10.45], [0.62, 6.46, 1.48], [10.76, 6.78, 4.45], [7.91, 8.51, 8.44], [3.2, 1.52, 1.54], [5.36, 7.58, 7.42], [4.61, 5.66, 9.14], [7.06, 4.69, 7.84], [3.43, 6.21, 1.56], [10.02, 1.12, 2.9], [2.79, 4.06, 2.74], [7.24, 0.53, 3.77], [3.71, 3.82, 0.3], [6.15, 1.68, 1.39], [2.0, 0.02, 10.62], [0.7, 2.86, 0.8], [8.31, 6.65, 2.83], [2.03, 10.93, 3.63], [1.93, 8.02, 7.32], [7.34, 5.57, 5.61], [8.98, 3.11, 7.9], [4.1, 1.57, 9.79], [3.67, 9.51, 5.72], [4.8, 9.18, 3.16], [9.39, 4.48, 5.04], [8.88, 0.27, 7.51], [4.52, 1.35, 4.09], [1.3, 4.91, 5.05], [10.74, 4.35, 2.88], [1.08, 9.05, 5.2], [8.67, 6.21, 8.87], [3.44, 9.51, 8.35], [4.75, 3.18, 7.41], [2.42, 7.03, 4.27], [3.17, 0.84, 6.93], [8.19, 3.26, 2.84], [5.75, 0.56, 6.42], [7.99, 5.29, 0.54], [0.55, 0.49, 6.13], [6.69, 2.68, 5.69]], "Si": [[3.92, 4.64, 1.66], [0.6, 10.38, 10.06], [7.88, 6.77, 1.22], [1.44, 3.38, 5.51], [10.53, 3.02, 10.64]], "Ta": [[8.97, 6.33, 4.55], [8.91, 9.39, 6.9], [1.27, 6.79, 6.02], [9.81, 2.96, 3.64], [8.0, 3.77, 6.32], [4.43, 1.91, 6.12]]}}, "density": {"method": "The volume that VASP's r²SCAN+rVV10 gave after the learned potential's quench.", "known_error": "It was 4% from the measured density (root mean square) in 45 oxide glasses and dense films.", "g_per_cm3": 7.63}, "thermal_conductivity": {"method": "Calculated by the harmonic theory of Allen and Feldman, in r²SCAN+rVV10 without spin, by our plane-wave PAW DFT code. That relaxed the cell's atoms again at its volume, to 0.003 eV/Å, and found its force constants by perturbation theory, at 500 eV and Γ. They were interpolated to 4×4×4 wavevectors, with the long-ranged forces of the Born charges. A mode's diffusivity sums its couplings to the others by the heat flux, and we gave that sum's delta function a Gaussian's standard deviation of 1.2 meV, which is four spacings of the lower half of the modes. The modes have Bose–Einstein statistics, and the structure is frozen at every temperature. Anharmonicity, the long free paths of sound waves, any electrons' heat and a film's interfaces are left out.", "known_error": "It usually reads low, and it failed its check on films. For about 55 bulk oxide glasses at room temperature, it gave a median 0.8 of the measured value, and 0.65 to 1.1 for eight in ten. About a quarter of those were measured as diffusivities, which we multiplied by our own heat capacities. For 19 oxide and nitride films the median was 0.8 too, but that range was 0.5 to 1.6, and it predicted the changes between one laboratory's films no better than assuming none. In–Zn and In–Ga–Zn oxides read 0.45 to 0.75, and no oxide of Hf or Zr could be checked. Other temperatures are nearly unchecked, and the cold values can be much lower still, as Si₃N₄'s was at 100 K.", "at_300_k_w_per_m_k": 0.651, "along_x_y_and_z_at_300_k_w_per_m_k": [0.578, 0.729, 0.644], "by_temperature_w_per_m_k": {"100 K": 0.33, "150 K": 0.445, "200 K": 0.534, "250 K": 0.601, "300 K": 0.651, "400 K": 0.716, "500 K": 0.754, "600 K": 0.778}}, "dielectric_response": {"method": "Perturbation theory in r²SCAN+rVV10 by our DFT code, on a shifted 2×2×2 mesh, with the ions' part from the harmonic modes at Γ. One soft mode can dominate that part in a cell.", "known_error": "These weren't themselves checked against measurements. In 356 oxide cells both constants were a median 2% above those of a method in VASP, whose static constant erred by about 25% against measured oxides. That one was 1.6 to 1.8 times too high for five of nine films with much La or Zr, and only 0.4 to 0.6 of the four highest measured constants, those of Nb₂O₅, SrTa₂O₆, LaLuO₃ and a bismuth borate.", "electronic_dielectric_constant": 3.82, "static_dielectric_constant": 14.2, "mean_born_charges_e": {"Hf": 4.93, "O": -2.3, "Si": 3.62, "Ta": 5.44}}, "run_times": ["r²SCAN+rVV10 relaxation, perturbation theory with a field and Allen–Feldman sums in our DFT code (99 atoms): 775 s on 16 vCPUs (AMD EPYC)."]}